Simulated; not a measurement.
{"formula": "Eu(CO3)F", "space_group": "C2", "property": "Mössbauer parameters", "of": {"nucleus": "151Eu"}, "method": {"name": "r²SCAN", "program": "dft", "known_error": "In our tests its isomer shifts missed 26 measured ones by 1.3 mm/s on average, of a range of 14."}, "notes": ["The parameters are for atoms at rest. Velocities are for the γ ray of 21.54 keV. The coupling is eQVzz, for the ground level's tabulated quadrupole moment Q of +903 mb (Stone, IAEA, INDC(NDS)-0833, 2021). A site's number counts its element's sites in the structure's order.", "The isomer shift is against EuF₃, from the density at the nucleus by a straight line that is fitted to the measured shifts of 26 sites. It spreads the shifts of Eu(II) about half as widely again as they are measured. For Eu(III) it has held only in oxides and a fluoride. Beside Cl and Br, r²SCAN left that ion partly divalent, and its shift 4 mm/s too low. We haven't compared this nucleus's calculated couplings with measured ones.", "Spin–orbit coupling is left out, which can move the gradients at and beside Eu. In our tests it moved some heavy elements' by next to nothing, and Bi's in Bi₂Se₃ by over half.", "The gradients are those of the magnetic state, whose order, uneven filling of the orbitals or slight distortion can give a site a gradient or an asymmetry that the structure's symmetry forbids.", "The remaining notes are on the crystal's structure and ground state.", "r²SCAN puts Eu's filled 4f levels too high, which narrows the gap of a compound of divalent Eu or closes it, and its volume can be 5% too small. It also binds trivalent Eu too weakly, by about 0.6 eV for each Eu atom beyond its usual error, in our test against measurement.", "Beside the open 4f shell of trivalent Ce, Eu or Yb, the gap in r²SCAN usually opens at the 4f levels, and was 4 to 8 times too narrow in our tests on five oxides.", "r²SCAN can choose the wrong magnetic order, or give one to a crystal that really has none."], "caution": "The crystal's structure or ground state is in some doubt; see the notes after the results.", "values": {"sites": {"Eu1": {"isomer_shift_mm_per_s": -1.0, "quadrupole_coupling_mm_per_s": null}, "Eu2": {"isomer_shift_mm_per_s": -1.1, "quadrupole_coupling_mm_per_s": null}, "Eu3": {"isomer_shift_mm_per_s": -1.0, "quadrupole_coupling_mm_per_s": null}}, "mean_isomer_shift_mm_per_s": -1.0}, "structure": {"cell": {"a": 15.547, "b": 7.04, "c": 9.681, "beta": 128.35}, "sites": [["Eu", "4c", 0.0001, 0, 0.2515], ["Eu", "4c", 0.1635, 0.5082, 0.4276], ["Eu", "4c", 0.1639, 0.5082, 0.9293], ["C", "2a", 0, 0.2711, 0], ["C", "2b", 0, 0.2651, 0.5], ["C", "4c", 0.1999, 0.8725, 0.6997], ["C", "4c", 0.2007, 0.8713, 0.2007], ["O", "2a", 0, 0.0878, 0], ["O", "2b", 0, 0.0819, 0.5], ["O", "4c", 0.0027, 0.3502, 0.3868], ["O", "4c", 0.0026, 0.3573, 0.8869], ["O", "4c", 0.1488, 0.8189, 0.5414], ["O", "4c", 0.1498, 0.8182, 0.0423], ["O", "4c", 0.1655, 0.8391, 0.2879], ["O", "4c", 0.1649, 0.8411, 0.7875], ["O", "4c", 0.2079, 0.4621, 0.72], ["O", "4c", 0.2087, 0.4629, 0.2214], ["F", "4c", 0.0004, 0.6706, 0.7488], ["F", "4c", 0.167, 0.1719, 0.4159], ["F", "4c", 0.1668, 0.1721, 0.9182]], "relaxed_in": "r²SCAN", "starting_structure": "a guess, made by putting other elements into another crystal's structure, and relaxing or resizing it with learned potentials"}, "ground_state": {"method": "r²SCAN", "program": "dft", "energy_above_hull_meV_per_atom": 0, "magnetic_order": "ferromagnetic", "kind_of_order_is_decided_in_this_method": false}, "notes_on_the_results": {"notes": ["At Eu1 the calculation gives a quadrupole coupling eQVzz of +6.30 mm/s, from Vzz = +5.01 towards a neighbouring O and η = 0.50, with Vzz in 10²¹ V/m².", "At Eu2 the calculation gives a quadrupole coupling eQVzz of +4.78 mm/s, from Vzz = +3.80 towards a neighbouring O and η = 0.75, with Vzz in 10²¹ V/m².", "At Eu3 the calculation gives a quadrupole coupling eQVzz of +5.64 mm/s, from Vzz = +4.49 towards a neighbouring O and η = 0.54, with Vzz in 10²¹ V/m².", "No quadrupole coupling is given as a value, since the f shell isn't half full, and this calculation can't be relied on for which of its orbitals are filled.", "No hyperfine field is given, since in our tests at Eu and Gd its contact part was 3 to 8 times the whole measured field.", "The remaining notes are on the crystal's structure and ground state.", "The crystal's relaxation began in space group P-62m with 18 atoms in the primitive cell, and didn't keep that symmetry.", "Its Eu has a moment of about 6 μB, which marks it as trivalent, or nearly so. The real trivalent ion has no moment in its ground state, since its orbital moment, which is left out here, cancels its spin. r²SCAN also puts its one empty majority-spin 4f level at or just above the Fermi level, which closes any real gap or makes it far too narrow."]}, "run_times": {"this_property": ["r²SCAN single point with electric field gradients (72 atoms, 48 k-points, spin-polarised): 20 min on 16 vCPUs (Intel Xeon)."]}}